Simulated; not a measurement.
{"formula": "CoRu7", "space_group": "P-6m2", "property": "Raman spectrum", "method": {"name": "harmonic modes at Γ, from force constants by displacements in r²SCAN", "program": "The DFT code, with our own scripts for the modes and their symmetries", "known_error": "In our tests on 8 metals, half of 23 measured Raman lines were met within 2.1%, but three were 13 to 15% off."}, "notes": ["The lines' areas aren't calculated.", "The magnetic order has less symmetry than the atoms, and the modes are averaged over its domains, so any splitting that it causes is left out.", "Scattering by magnons is left out.", "The k-points can move a metal's low modes far: in our tests a denser mesh raised one by half in one metal, and made a large imaginary one real in another.", "The remaining notes are on the crystal's structure and ground state.", "r²SCAN puts the magnetic metals Cr, Fe and Co too low in energy beside many of their compounds, so one that has been made can seem unstable, most of all where that element is among its competing phases.", "r²SCAN can give a metal moments that are too large, or that the real one lacks, and can choose the wrong order."], "caution": "Some of these results are doubtful; see the notes after them.", "structure": {"cell": {"a": 5.368, "c": 4.224}, "sites": [["Co", "1a", 0, 0, 0], ["Ru", "1d", "1/3", "2/3", 0.5], ["Ru", "3j", 0.5001, 0.4999, 0], ["Ru", "3k", 0.838, 0.162, 0.5]], "relaxed_in": "r²SCAN", "starting_structure": "an ordered model of a disordered alloy, made by putting other elements into a structure from the Materials Project or the Crystallography Open Database and relaxing it with the learned potential PET-OMat"}, "values": {"lines_allowed_by_symmetry": 9, "strongest_line_cm-1": null, "strongest_line_percent_of_area": null, "strongest_line_efficiency_1e-9_per_cm_per_sr": null, "total_efficiency_1e-9_per_cm_per_sr": null, "lines": [{"frequency_cm-1": 134, "symmetry": "E′", "kinetic_energy_and_motion": "Ru 88%"}, {"frequency_cm-1": 172, "symmetry": "E″", "kinetic_energy_and_motion": "Ru 100%"}, {"frequency_cm-1": 181, "symmetry": "E″", "kinetic_energy_and_motion": "Ru 100%"}, {"frequency_cm-1": 188, "symmetry": "E′", "kinetic_energy_and_motion": "Ru 94%"}, {"frequency_cm-1": 197, "symmetry": "E′", "kinetic_energy_and_motion": "Ru 57%, Co 43%"}, {"frequency_cm-1": 205, "symmetry": "E′", "kinetic_energy_and_motion": "Ru 78%, Co 22%"}, {"frequency_cm-1": 217, "symmetry": "E′", "kinetic_energy_and_motion": "Ru 90%"}, {"frequency_cm-1": 228, "symmetry": "A1′", "kinetic_energy_and_motion": "Ru 100%"}, {"frequency_cm-1": 239, "symmetry": "A1′", "kinetic_energy_and_motion": "Ru 100%"}], "optical_modes_by_where_symmetry_allows_them": {"Raman": "2A1′ + 2E″", "infrared": "3A2″", "Raman and infrared": "5E′", "neither Raman nor infrared": "2A2′"}}, "ground_state": {"method": "r²SCAN", "program": "dft", "energy_above_hull_meV_per_atom": 77, "magnetic_order": "antiferromagnetic"}, "notes_on_the_results": {"notes": ["In r²SCAN the crystal has no gap, so any laser would be in resonance.", "A separate calculation of its harmonic spectrum, by frozen waves, found no imaginary mode at its own wavevectors.", "The remaining notes are on the crystal's structure and ground state.", "A non-collinear magnetic order, of which none was calculated, is likely to be lower."]}, "run_times": {"this_property": ["r²SCAN finite-difference Γ-point phonons with their ground state (16 atoms, 432 k-points, spin-polarised): 68 min on 16 vCPUs (AMD EPYC)."]}}